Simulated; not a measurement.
{"series": "The resistance of the (21-32) twin boundary in hcp conductors", "what_changes": "the conductor, and with it any crystal structure and the boundary's lowest form, such as which element lies on its plane", "about": "These values are gathered from the members' own records, and the series may have further members that aren't given here. A pair of members is compared in the methods that have both. The methods disagree on it if two put it in opposite orders, each by more than any stated margin, and it's otherwise too close to tell if one is within that margin. Signs are counted likewise. A percentage is null where the mean size is within the margin. Agreement between methods doesn't show that they're right.", "quantities": [{"quantity": "the specific resistance at 300 K, in fΩ m²", "methods_and_checks": [{"for": ["Co (hcp)"], "about": "The resistance leaves out the perfect crystals' ballistic one. In a magnet each spin's resistance is found alone, and the two are combined in parallel. This method missed its lab check. As a share of what measured polycrystals show for each boundary crossed, which is itself uncertain by up to twofold, the median resistance of clean coincidence boundaries was about 90% in Al, 20% in Cu and 20% in Ni. Against less certain measurements it was about 50% in Au and 80% in Mo. Aluminium's coherent twin resisted 9 times as much as in its one measurement, in each of two programs. Earlier studies by this method missed too, as real boundaries in bulk metals resisted more than the calculated ones."}, {"for": ["Hf (hcp)", "Os (hcp)", "Re (hcp)"], "about": "Landauer transmission from plane-wave DFT, in r²SCAN, PBEsol, LAK (the meta-GGA of Lebeda, Aschebrock and Kümmel) and PBEsol+SOC (with spin–orbit coupling), across one flat, ordered boundary that r²SCAN relaxed from potentials' proposals. The resistance leaves out the perfect crystals' ballistic one. This method missed its lab check. As a share of what measured polycrystals show for each boundary crossed, which is itself uncertain by up to twofold, the median resistance of clean coincidence boundaries was about 90% in Al, 20% in Cu and 20% in Ni. Against less certain measurements it was about 50% in Au and 80% in Mo. Aluminium's coherent twin resisted 9 times as much as in its one measurement, in each of two programs. Earlier studies by this method missed too, as real boundaries in bulk metals resisted more than the calculated ones."}, {"for": ["Ru (hcp)", "Zr (hcp)"], "about": "Landauer transmission from plane-wave DFT, in r²SCAN, PBEsol and LAK (the meta-GGA of Lebeda, Aschebrock and Kümmel), across one flat, ordered boundary that r²SCAN relaxed from potentials' proposals. The resistance leaves out the perfect crystals' ballistic one. This method missed its lab check. As a share of what measured polycrystals show for each boundary crossed, which is itself uncertain by up to twofold, the median resistance of clean coincidence boundaries was about 90% in Al, 20% in Cu and 20% in Ni. Against less certain measurements it was about 50% in Au and 80% in Mo. Aluminium's coherent twin resisted 9 times as much as in its one measurement, in each of two programs. Earlier studies by this method missed too, as real boundaries in bulk metals resisted more than the calculated ones."}, {"for": ["Ti (hcp)"], "about": "Landauer transmission from plane-wave DFT, in r²SCAN, PBEsol and LDA, across one flat, ordered boundary that r²SCAN relaxed from potentials' proposals. The resistance leaves out the perfect crystals' ballistic one. This method missed its lab check. As a share of what measured polycrystals show for each boundary crossed, which is itself uncertain by up to twofold, the median resistance of clean coincidence boundaries was about 90% in Al, 20% in Cu and 20% in Ni. Against less certain measurements it was about 50% in Au and 80% in Mo. Aluminium's coherent twin resisted 9 times as much as in its one measurement, in each of two programs. Earlier studies by this method missed too, as real boundaries in bulk metals resisted more than the calculated ones."}], "members": [{"member": "Co (hcp)"}, {"member": "Hf (hcp)", "note": "An atom moved by 0.2 Å in the last relaxation, so this form differs from the bicrystal's.", "r²SCAN": 2.51, "PBEsol": 2.49, "LAK": 2.52, "PBEsol+SOC": 2.34}, {"member": "Os (hcp)", "r²SCAN": 1.07, "PBEsol": 1.05, "LAK": 1.13, "PBEsol+SOC": 1.08}, {"member": "Re (hcp)", "r²SCAN": 1.22, "PBEsol": 1.16, "LAK": 1.4, "PBEsol+SOC": 1.44}, {"member": "Ru (hcp)", "r²SCAN": 0.749, "PBEsol": 0.753, "LAK": 0.754}, {"member": "Ti (hcp)", "note": "In PBEsol and LDA: the program warned of lost moment.", "r²SCAN": 2.71, "PBEsol": 2.41, "LDA": 2.4}, {"member": "Zr (hcp)", "r²SCAN": 3.02, "PBEsol": 2.92, "LAK": 3.08}]}]}